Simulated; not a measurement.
{"formula": "Nb3Cr8Al", "space_group": "P3m1", "property": "magnetic moments under pressure", "method": {"name": "r²SCAN, from cells of slightly less and more volume with the shape and atoms relaxed, at 0 K", "program": "dft", "known_error": "In our tests of r²SCAN on three strongly magnetic metals, the net moment's fall with pressure was within 12% of the measured one in two of them, but three times too small in YFe₂, and in 29 crystals whose d ln m/d ln V was 1 or more, another meta-GGA found no magnetic order in half, and typically differed by a factor of two in the rest."}, "notes": ["The remaining notes are on the crystal's structure and ground state.", "r²SCAN puts the magnetic metals Cr, Fe and Co too low in energy beside many of their compounds, so one that has been made can seem unstable, most of all where that element is among its competing phases."], "caution": "Some of these results are doubtful; see the notes after them.", "structure": {"cell": {"a": 4.846, "c": 7.955}, "sites": [["Nb", "1a", 0, 0, 0], ["Nb", "1a", 0, 0, 0.3828], ["Nb", "1b", "1/3", "2/3", 0.507], ["Cr", "1c", "2/3", "1/3", 0.4439], ["Cr", "1c", "2/3", "1/3", 0.9449], ["Cr", "3d", 0.4961, 0.5039, 0.1911], ["Cr", "3d", 0.8352, 0.1648, 0.6952], ["Al", "1b", "1/3", "2/3", 0.8792]], "relaxed_in": "r²SCAN", "starting_structure": "a calculated one from the Materials Project"}, "values": {"log_moment_slope_with_log_volume": null, "hydrostatic_bulk_modulus_GPa": 230}, "ground_state": {"method": "r²SCAN", "program": "dft", "energy_above_hull_meV_per_atom": 218, "magnetic_order": "ferromagnetic", "kind_of_order_is_decided_in_this_method": false}, "notes_on_the_results": {"notes": ["With 2% less and more volume (steps of 0.02 in ln V), and the shape and atoms relaxed, in the same magnetic order, the pressure changes by +4.80 and −4.41 GPa, which is a bulk modulus of 230 GPa. Each 1% of volume changes a by 0.33% and c by 0.34%.", "The moments are too weak for a slope, at 0.031 μB per atom. From the squeezed cell to the stretched one, the integral of the spin density's size is 0.000, 0.031 and 0.071 μB per atom.", "Its elastic constants didn't settle whether the structure is mechanically stable, and these results are for it with its symmetry kept.", "The remaining notes are on the crystal's structure and ground state.", "Another structure of this formula, one from the Materials Project in space group R3m, lies 23 meV per atom below the crystal.", "The magnetic order is undecided, since the lowest states are too close to rank with confidence. DFT often gives a metal weak moments that the real one lacks, so this one's may not be real."]}, "run_times": {"this_property": ["r²SCAN relaxation in a fixed cell, 6 runs (12 atoms, 700 k-points, spin-polarised): from 48 s to 2.8 min (both of those: 3 steps) on 16 vCPUs, summing to 9.5 min."]}}